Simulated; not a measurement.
{"formula": "Cs2K2ZnSb2", "space_group": "R-3m", "property": "band gap", "method": {"name": "HSE06, without phonons or spin–orbit coupling, but for the values that name the coupling", "program": "dft", "known_error": "In our tests on 150 semiconductors to which it gave 1 to 4 eV, HSE06 missed the measured gap by 0.3 eV on average, and was up to about 1 eV too narrow in ionic ones."}, "notes": ["The change that spin–orbit coupling makes to the gap is from HSE06 made self-consistent with it.", "In our tests on 16 gaps under 4 eV, HSE06 with the coupling was 0.2 eV narrower than measured on average, and it can be 1 eV narrower in an ionic crystal.", "Coordinates of k are in the reciprocal axes of the conventional cell."], "values": {"band_gap_eV": 1.4, "gap_type": "indirect", "valence_top_at": "zone-boundary point k = (0.5, 0, 0.5)", "conduction_bottom_at": "Γ", "least_direct_gap_eV": 1.51, "least_direct_gap_at": "Γ", "band_gap_with_spin_orbit_eV": 1.33, "gap_type_with_spin_orbit": "direct, or nearly so", "least_direct_gap_with_spin_orbit_eV": 1.33}, "structure": {"cell": {"a": 6.08, "c": 30.948}, "sites": [["Cs", "6c", 0, 0, 0.205], ["K", "6c", 0, 0, 0.3756], ["Zn", "3a", 0, 0, 0], ["Sb", "6c", 0, 0, 0.0796]], "relaxed_in": "r²SCAN+rVV10", "starting_structure": "a calculated one from the Open Quantum Materials Database"}, "ground_state": {"method": "r²SCAN+rVV10", "program": "dft", "energy_above_hull_meV_per_atom": 39, "band_gap_eV": 1.11, "band_gap_with_spin_orbit_eV": 1.06, "magnetic_order": "none"}, "run_times": {"this_property": ["HSE06 single point with band energies, 2 runs (7 atoms): 15 s (16 k-points, bands at 1 k-point) and 37 s (49 k-points, bands at 5 k-points) on 16 vCPUs (Intel Xeon).", "HSE06+SOC single point with band energies (7 atoms, 16 k-points, bands at 1 k-point): 55 s on 16 vCPUs (Intel Xeon).", "Together these used 29 vCPU-minutes."]}}